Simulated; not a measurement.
{"formula": "SrSnGeO5", "space_group": "C2/c", "property": "spin–orbit splittings at the band edges", "method": {"name": "r²SCAN with spin–orbit coupling", "program": "dft", "known_error": "In our tests on 11 semiconductors with no atom heavier than tellurium, r²SCAN's split-off energies were typically 5% under the measured ones (in Carrier and Wei, arXiv:cond-mat/0403409), while its gaps are usually too narrow, and its spin splittings have had only one test against measurement (Sakano et al., arXiv:1205.3005)."}, "notes": ["The bands, and so the gap, were made self-consistent with spin–orbit coupling, with no atom moved.", "The crystal has an inversion, which with time reversal keeps every level twofold, so no band's spins are split.", "Coordinates of k are in the reciprocal axes of the conventional cell.", "The remaining notes are on the crystal's structure and ground state.", "The gap in r²SCAN is typically 20 to 30% too narrow, by our tests."], "values": {"r²SCAN_gap_without_the_coupling_eV": 3.28, "r²SCAN_gap_with_the_coupling_eV": 3.28, "valence_top_at": "zone-boundary point k = (0.5, 0.5, 0)", "conduction_bottom_at": "Γ", "valence_spin_splitting_meV": 0, "valence_spin_splitting_coefficient_α_eV_Å": 0, "conduction_spin_splitting_meV": 0, "conduction_spin_splitting_coefficient_α_eV_Å": 0}, "structure": {"cell": {"a": 6.917, "b": 9.322, "c": 7.32, "beta": 113.36}, "sites": [["Sr", "4e", 0, 0.3351, 0.25], ["Sn", "4a", 0, 0, 0], ["Ge", "4e", 0, 0.6856, 0.25], ["O", "4e", 0, 0.0766, 0.25], ["O", "8f", 0.1045, 0.2074, 0.6125], ["O", "8f", 0.1844, 0.4318, 0.9203]], "relaxed_in": "r²SCAN", "starting_structure": "a calculated one from the Alexandria database"}, "ground_state": {"method": "r²SCAN", "program": "dft", "energy_above_hull_meV_per_atom": 0, "magnetic_order": "none"}, "notes_on_the_results": {"notes": ["Without the coupling, neither edge is a threefold level that lies clear of the other bands, so no split-off energy is given."]}, "run_times": {"this_property": ["r²SCAN+SOC single point with band energies (16 atoms, 45 k-points, with a search for the band edges over many further k-points): 20 s on 16 vCPUs (AMD EPYC)."]}}